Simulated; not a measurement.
{"formula": "Ba4Mn3O10", "space_group": "Cmce", "property": "refractive index and optical absorption", "method": {"name": "r²SCAN+U by independent particles, moved to HSE06's gap, without excitons, local fields, phonons or spin–orbit coupling", "program": "dft", "known_error": "We have no test on magnets, and in our tests on 54 other crystals with direct gaps over 1.2 eV, it missed the refractive index measured below the gap by 3% on average."}, "notes": ["In a magnet one shift for all transitions is crude, and those within an ion's own shell, which colour many such crystals, are missing.", "The onsets share the error of HSE06's gap. In our tests on 44 magnetic insulators of 3d metals, HSE06 missed the measured gap, mostly an edge of absorption, by 0.7 eV on average, and was usually too wide.", "Coordinates of k are in the reciprocal axes of the conventional cell.", "The remaining notes are on the crystal's structure and ground state.", "In our tests on oxides, the gap in r²SCAN with a U missed measured ones by 0.5 eV on average, and was about as often too wide as too narrow.", "r²SCAN+U can choose the wrong magnetic order, or give one to a crystal that really has none."], "caution": "The crystal's structure or ground state is in some doubt; see the notes after the results.", "values": {"refractive_index_at_long_wavelengths": 2.18, "electronic_permittivity": 4.75, "refractive_index_at_589_nm": 2.27, "refractive_index_at_589_nm_by_polarisation": {"along a": 2.22, "along b": 2.3, "along c": 2.28}, "birefringence_at_long_wavelengths": 0.071, "birefringence_at_589_nm": 0.077, "abbe_number": 18, "onset_of_direct_absorption_at_1_per_μm_eV": 3.68, "onset_above_band_gap_eV": 0.02, "onset_of_direct_absorption_at_10_per_μm_eV": 3.89, "direct_absorption_at_589_nm_per_μm": 0, "efficiency_of_an_ideal_solar_cell_0.5_μm_thick_by_direct_absorption_percent": 0.6}, "structure": {"cell": {"a": 5.692, "b": 13.131, "c": 12.782}, "sites": [["Ba", "8f", 0, 0.0385, 0.3587], ["Ba", "8f", 0, 0.2442, 0.111], ["Mn", "4a", 0, 0, 0], ["Mn", "8f", 0, 0.1239, 0.8472], ["O", "8e", 0.25, 0.383, 0.25], ["O", "8f", 0, 0.0331, 0.1447], ["O", "8f", 0, 0.2384, 0.3535], ["O", "16g", 0.2193, 0.1027, 0.9619]], "relaxed_in": "r²SCAN+U (U = 1.7 eV on Mn)", "starting_structure": "a calculated one from the Materials Project"}, "ground_state": {"method": "r²SCAN+U", "program": "dft", "energy_above_hull_meV_per_atom": 0, "magnetic_order": "antiferromagnetic"}, "notes_on_the_results": {"notes": ["Every transition is moved up by 1.23 eV, which makes the least direct gap 3.68 eV, as in HSE06. The band gap in HSE06 is 3.65 eV, and without phonons nothing is absorbed between the two.", "The transition across r²SCAN+U's least direct gap, at the zone-boundary point k = (0, 0, 0.5), is weak: its Kane energy 2|p|²/m is 0.07 eV, as a mean over polarisations (0.00 along a, 0.00 along b and 0.20 along c). The first transition at that point whose mean Kane energy is 1 eV or more lies 1.40 eV higher.", "Some polarisation reaches 1 per μm at 3.68 eV, and at 3.85 eV all of them do, a spread of 0.18 eV. By axis, it is first reached at 3.69 eV along a, 3.85 eV along b and 3.68 eV along c.", "Up to 11 eV, the mean ε₂, smoothed, has 5 peaks, of which the lowest in energy and the most prominent are 3.3 at 4.4 eV, 5.7 at 5.7 eV, 5.7 at 6.8 eV and 3.9 at 8.2 eV.", "The remaining notes are on the crystal's structure and ground state.", "In rougher runs, whose k-points may differ, another magnetic order has nearly the lowest one's energy, and a gap in r²SCAN+U that is about 0.3 eV narrower."]}, "run_times": {"this_property": ["HSE06 single point with band energies (34 atoms, 24 k-points, bands at 1 k-point, spin-polarised): 72 s on 32 vCPUs (AMD EPYC).", "r²SCAN+U single point with independent-particle optics, 2 runs (34 atoms, 80 k-points, spin-polarised): 85 s (1 k-point for the optics, 119 empty bands) and 45 min (172 empty bands) on 16 vCPUs (AMD EPYC).", "Together these used 13 vCPU-hours."]}}